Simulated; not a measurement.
{"formula": "In6TeO12", "space_group": "R-3", "property": "quasiparticle band gap", "method": {"name": "G₀W₀ from r²SCAN, without phonons or spin–orbit coupling, but for the values that name the coupling", "program": "dft", "known_error": "In our tests on 25 oxides such as SnO₂, CaO and LaAlO₃, G₀W₀ from r²SCAN missed 12 measured band gaps by 0.4 eV on average, either way, and lay 0.3 above 13 edges of absorption."}, "notes": ["For the gap with spin–orbit coupling, each band edge is moved as the coupling moves it in r²SCAN.", "Excitons absorb light below this gap: by some tens of meV in a covalent semiconductor, by up to several tenths of an eV in an oxide, and by 1 to 4 eV where molecular ions or separate groups, such as NO₂⁻ or VO₄³⁻, hold them.", "The DFT code gives the quasiparticle levels, and our own scripts extrapolate them in plane waves and k-points and interpolate them onto a denser mesh of k-points.", "Coordinates of k are in the reciprocal axes of the conventional cell."], "caution": "Some of these results are doubtful; see the notes after them.", "structure": {"cell": {"a": 9.479, "c": 9.016}, "sites": [["In", "18f", 0.0361, 0.2507, 0.6447], ["Te", "3a", 0, 0, 0], ["O", "18f", 0.0221, 0.2207, 0.3962], ["O", "18f", 0.0272, 0.1839, 0.8842]], "relaxed_in": "r²SCAN", "starting_structure": "a calculated one from the Materials Project"}, "values": {"band_gap_eV": 3.2, "gap_type": "direct, or nearly so", "valence_top_at": "Γ", "conduction_bottom_at": "Γ", "least_direct_gap_eV": 3.2, "numerical_error_eV": 0.07, "quasiparticle_weight_at_valence_top": 0.77, "quasiparticle_weight_at_conduction_bottom": 0.83, "gap_between_the_same_states_in_r²SCAN_eV": 1.92, "gap_between_the_same_states_with_bare_exchange_eV": 10.6, "band_gap_with_spin_orbit_eV": 3.2, "least_direct_gap_with_spin_orbit_eV": 3.2}, "ground_state": {"method": "r²SCAN", "program": "dft", "energy_above_hull_meV_per_atom": 4, "band_gap_eV": 1.92, "band_gap_with_spin_orbit_eV": 1.92, "magnetic_order": "none"}, "notes_on_the_results": {"notes": ["Other k-points, in another valley or along a flat band, lie so near an edge in energy that whether the gap is direct is too close to tell. Taken at face value, the valence band is 0.02 eV lower at a point near k = (0.3, 0.7, 0.2) than at Γ.", "On 32 k-points, with the screening and the empty bands cut off at 100 eV, G₀W₀'s gap is an unconverged 2.81 eV. Extrapolating the mesh, from 16 and 32 points, changes that by 0.00 eV. Extrapolating the basis, by runs with harder PAW files and cutoffs of up to 260 eV on a coarser mesh, and by a remainder that is fitted to higher cutoffs in small cells, changes it by +0.39 eV. The numerical error is about ±0.07 eV, mostly from the basis.", "Spin–orbit coupling changes r²SCAN's gap by under 0.02 eV."]}, "run_times": {"this_property": ["G₀W₀@r²SCAN quasiparticle energies with their ground state, 4 runs (19 atoms): from 12 s (4 k-points, 614 bands, 100 eV screening cutoff) to 67 s (4 k-points, 1,233 bands, 165 eV screening cutoff) on 4 vCPUs, summing to 2.6 min.", "G₀W₀@r²SCAN quasiparticle energies with their ground state, 2 runs (19 atoms): 17 s (32 k-points, 614 bands, 100 eV screening cutoff) and 51 s (4 k-points, 2,333 bands, 260 eV screening cutoff) on 16 vCPUs (AMD EPYC).", "r²SCAN single point with band energies (19 atoms, 54 k-points, bands at 6 k-points): 7 s on 4 vCPUs (Intel Xeon Platinum 8488C).", "r²SCAN+SOC single point with band energies (19 atoms, 54 k-points, with a search for the band edges over many further k-points): 17 s on 16 vCPUs (Intel Xeon).", "Together these used 33 vCPU-minutes."]}}